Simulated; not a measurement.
{"property": "adsorption energy beyond DFT", "adsorbate": "H2S", "adsorbate_name": "hydrogen sulfide", "adsorbate_formula": "H2S", "surface": "a free monolayer of WSe₂", "series": ["Adsorption of the hydrides of Si, P, S and Cl on a free monolayer of WSe₂, changing the element", "Adsorption of H2S on layered materials, changing the material"], "definition": "The energy of the slab with one adsorbate, less those of the relaxed clean slab and the free adsorbate, so that a negative one means binding. It has no zero-point, thermal or spin–orbit term.", "slab": "The sheet has the bulk crystal's lattice, and one atom is held so that it can't drift. Its cell has 32 Se and 16 W, and one adsorbate on one side, which is 0.66 per nm².", "structures": "A value beyond DFT is from single points on r²SCAN+rVV10's lattice and structures, and not at its own minimum. The structure with the adsorbate is the lowest found in which it stays whole, from poses that learned potentials proposed. No atom of it is within bonding distance of the surface, and it has no ordinary hydrogen bond.", "methods": {"RPA": "Exact exchange and the RPA's correlation on PBEsol's orbitals, with PAW, cutoffs of 570 eV for the orbitals and 200 eV for the response, and the DFT code's own corrections for that cutoff and for the mesh. It takes the whole slab, without spin, in a cell 18 Å high, with the k-point (0.5, 0.5), and the free adsorbate in a box. rSE adds renormalised single excitations.", "the functionals": "Plane-wave PAW DFT, with a dipole correction and Gaussian smearing of 0.01 eV, extrapolated to none. r²SCAN+rVV10 relaxed the slabs at a cutoff of 570 eV with a shifted 2×2 mesh. rev-vdW-DF2, RPBE-D3, HSE06-D3 and ωB97M-V are self-consistent single points on those structures, at 510 eV (570 for ωB97M-V). D3 is the dftd3 library's, with zero damping for RPBE and Becke–Johnson damping for HSE06. The free adsorbate is in a box, at Γ. The DFT code's cutoffs are the middle of a smooth edge, and its single points have its search for lower electronic states. The slab's runs have no spin, and that with the adsorbate was tested for a magnetic state."}, "known_errors": {"beyond DFT": "This sort of face and adsorbate is unchecked against measurements. In 76 adsorptions on covalent faces, mostly weak ones (with a median of 0.4 eV), correcting a cluster to CCSD(T) moved RPA+rSE by 0.03 eV (6%) on average, and the RPA alone lay 0.09 eV (17%) from the result. In tests of convergence alone, a finer mesh or a higher response cutoff moved the RPA by 0.01 eV (1%) on average.", "the functionals": "Against 9 measured energies of hydrocarbons, N₂ and CO on graphite or graphene, r²SCAN+rVV10 passed our check. It missed them by 0.01 eV on average (3% of their mean), and changes between like cases by 0.02 eV (7%). The other methods' errors in the energies were 6% in rev-vdW-DF2 and 6% in RPBE-D3. None of those adsorbates had S, so this case counts as unchecked. In 76 adsorptions of molecules on silicon and, less often, its oxide and nitride, mostly weak ones, the mean differences from our values corrected to CCSD(T) were 8% (0.05 eV) for r²SCAN+rVV10, 10% for rev-vdW-DF2, 12% for ωB97M-V, 15% for RPBE-D3 and 17% for HSE06-D3. In 70 random cases, two searches that were at least as thorough as this one differed by over 0.05 eV in five (by up to 1.2 eV, or about 50%), and in a sixth only one of them found a minimum with the molecule whole. So a lower structure is missed in a few per cent or more. In 25 cases, 1.3 to 2 times the area moved the energy by 0.02 eV on average (1%), and 0.19 at most. In 27 cases on nine crystalline faces, a slab half as thick again moved it by 0.01 eV on average (1%) and 0.08 at most, but on rutile TiO₂(110) the thickness moved it by up to 0.3 eV (12%)."}, "adsorption_energy_eV": {"RPA+rSE": -0.15, "RPA": -0.12, "r²SCAN+rVV10": -0.16, "rev-vdW-DF2": -0.16, "RPBE-D3": -0.2, "HSE06-D3": -0.27, "ωB97M-V": -0.19}, "agreement": "All the methods agree on the sign.", "parts_of_RPA+rSE_eV": {"without_correlation": 0.18, "RPA_correlation": -0.3, "single_excitations": -0.03}, "structure": {"about": "In Å, from the slab's nearest atom, with z along the outward normal.", "cell_ang": [[13.2, 0.0, 0.0], [-6.6, 11.431, 0.0], [0.0, 0.0, 20.0]], "adsorbate": ["S -1.91 1.76 3.39", "H -1.40 0.82 2.59", "H -1.93 0.93 4.44"], "nearest_atoms_of_the_slab": ["Se 0.00 0.00 0.00", "Se -1.65 2.86 0.00", "Se -3.30 0.00 0.00", "W -1.65 0.95 -1.66", "Se 1.65 2.86 0.00", "Se -1.65 -2.86 0.00", "Se -4.95 2.86 0.00", "W 1.65 0.96 -1.66", "W 0.00 -1.91 -1.66", "W 0.00 3.81 -1.67"]}, "run_times": ["the RPA on PBEsol's orbitals, in the DFT code, 3 runs (3 to 51 atoms): 19 to 49 s each on one H200."]}